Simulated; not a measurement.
{"formula": "CrZrTe4", "space_group": "P2/m", "property": "Bader charges", "method": {"name": "r²SCAN+rVV10, with Bader's analysis of the density", "program": "our DFT code", "known_error": "In our tests on over 100 crystals, our DFT code's and VASP's mean charges of an element differed by 0.01 e in the median, and by about 0.3 e at most, in perchlorates, where our DFT code's match a calculation with all the electrons."}, "notes": ["Sites are numbered by element in the order of the structure's list, and are given only where an element's atoms differ by 0.05 e or more.", "A Bader charge is not an oxidation state: in a salt it's usually smaller, and in an alloy it also counts how the atoms share the space.", "Our own script averages the atoms' charges, and gives any maximum of the density on a bond between two like atoms of a non-metal or metalloid to those atoms.", "Electrons between the atoms, as in an electride, count as an atom's unless the density has a maximum there.", "The values leave out spin–orbit coupling.", "The remaining notes are on the crystal's structure and ground state.", "r²SCAN+rVV10 can give a metal moments that are too large, or that the real one lacks, and can choose the wrong order."], "caution": "The crystal's structure or ground state is in some doubt; see the notes after the results.", "structure": {"cell": {"a": 6.659, "b": 3.919, "c": 6.566, "beta": 90.61}, "sites": [["Cr", "1a", 0, 0, 0], ["Zr", "1e", 0.5, 0.5, 0], ["Te", "2m", 0.3197, 0, 0.7323], ["Te", "2n", 0.1509, 0.5, 0.2501]], "relaxed_in": "r²SCAN+rVV10", "starting_structure": "a calculated one, made by putting other elements into a structure from the Materials Project or the Crystallography Open Database and relaxing it with the learned potential PET-OMat"}, "values": {"mean_charges_e": {"Cr": 0.98, "Zr": 1.73, "Te": -0.68}, "charges_of_unlike_sites_e": {"Te1": -0.72, "Te2": -0.63}, "mean_basin_volumes_Å3": {"Cr": 12.2, "Zr": 14.8, "Te": 36.1}}, "ground_state": {"method": "r²SCAN+rVV10", "program": "our DFT code", "energy_above_hull_meV_per_atom": 51, "magnetic_order": "ferromagnetic", "kind_of_order_is_decided_in_this_method": false}, "notes_on_the_results": {"notes": ["The remaining notes are on the crystal's structure and ground state.", "The magnetic order is undecided, since the lowest states are too close to rank with confidence."]}, "run_times": {"this_property": ["Our DFT code, r²SCAN+rVV10 single point with Bader charges (6 atoms, 512 k-points, spin-polarised): 50 s on 16 vCPUs (Intel Xeon)."]}}